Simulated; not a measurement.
{"formula": "NiPtGe2", "space_group": "Pmc2_1", "property": "orbital make-up of the electronic states", "method": {"name": "r²SCAN, with Löwdin's projections of the states", "program": "our DFT code", "known_error": "In our tests on 61 crystals, our DFT code and VASP agreed within 0.05 eV on a centre and 1 point on a share nine times in ten, but another choice of orbitals often changes a share by 10 to 60% of itself, and typically moves a centre by 0.1 eV, or by 0.3 for an early metal's d and 0.7 for a metal's p."}, "notes": ["Our DFT code projects the states on free atoms' orbitals, made orthogonal by Löwdin's method, and our own script averages over energy, so counts and shares are approximate.", "A shell's centre is the mean energy of the middle 80% of its filled states, over all its element's atoms, and its marks are the means around their 10% and 90% points. Its count includes its share of the bonds, so a formally empty shell has one too.", "Energies are from the Fermi level, and states are counted down to −12 eV, or −17 for Ge 4s and Ge 4p. A shell may have gaps between its marks, so its centre is a mean and needn't be a level. Weight in a distant band can pull a mark far out, and the centre too.", "Densities of states are of both spins, and are converged to about 5%, except beside narrow peaks and in dips. Those at the Fermi level are averaged over about 0.1 eV, so beside a steep edge they take in its tail.", "The rest of the states lies in shells that aren't named, such as most elements' outer s, or in no orbital, as between the atoms. Most metals' empty p shells aren't projected on, so their neighbours' counts and shares take in part of that weight.", "These states are calculated without spin–orbit coupling, which would split Pt 5d."], "caution": "The crystal's structure or ground state is in some doubt; see the notes after the results.", "structure": {"cell": {"a": 3.569, "b": 6.026, "c": 5.526}, "sites": [["Ni", "2a", 0, 0.0497, 0], ["Pt", "2b", 0.5, 0.4344, 0.0013], ["Ge", "2a", 0, 0.3159, 0.319], ["Ge", "2b", 0.5, 0.1433, 0.6941]], "relaxed_in": "r²SCAN", "starting_structure": "a calculated one from the Open Quantum Materials Database"}, "values": {"filled_shells": {"Ni 3d": {"electrons_per_atom": 8.9, "centre_eV": -2.57, "lower_mark_eV": -4.2, "upper_mark_eV": -1.4}, "Pt 5d": {"electrons_per_atom": 8.9, "centre_eV": -4.34, "lower_mark_eV": -6.8, "upper_mark_eV": -2.2}, "Ge 4s": {"electrons_per_atom": 1.5, "centre_eV": -9.32, "lower_mark_eV": -11.9, "upper_mark_eV": -3.3}, "Ge 4p": {"electrons_per_atom": 2.8, "centre_eV": -4.44, "lower_mark_eV": -8.5, "upper_mark_eV": -1.3}}, "states_at_the_fermi_level_per_eV_per_atom": 0.27, "mean_states_per_eV_per_atom_in_ranges_from_the_fermi_level": {"−1.5 to 0 eV": 0.36, "−0.3 to 0 eV": 0.26, "0 to 0.3 eV": 0.31, "0 to 1.5 eV": 0.36}, "shares_at_the_fermi_level_percent": {"Ge 4p": 33, "Ni 3d": 32, "Pt 5d": 17, "Ge 4s": 12, "the rest": 6}, "states_at_the_fermi_level_per_eV_per_atom_of_its_element": {"Ni 3d": 0.35, "Pt 5d": 0.19, "Ge 4s": 0.064, "Ge 4p": 0.18}}, "ground_state": {"method": "r²SCAN", "program": "our DFT code", "energy_above_hull_meV_per_atom": 9, "magnetic_order": "none"}, "notes_on_the_results": {"notes": ["Within 1.5 eV of the Fermi level the density of states, per eV and atom and averaged over about 0.1 eV, is highest (0.75) at the lower end of that range. Within 1.5 eV of the Fermi level it is lowest (0.25) at −0.30 eV.", "The remaining notes are on the crystal's structure and ground state.", "The crystal lies 9 meV per atom above another structure of this formula, one from OQMD in space group P2_1/m."]}, "run_times": {"this_property": ["Our DFT code, r²SCAN single point with density of states (8 atoms, 420 k-points, 2,376-point k-mesh for the density of states): 38 s on 16 vCPUs (AMD EPYC)."]}}